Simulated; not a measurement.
{"formula": "BaFe4Sb12", "space_group": "Im-3", "property": "Mössbauer parameters", "of": {"nucleus": "121Sb"}, "method": {"name": "r²SCAN", "program": "dft", "known_error": "In our tests its isomer shifts missed 16 measured ones by 0.5 mm/s on average, and its quadrupole couplings missed 83 measured ones of various elements, three of them Sb's, by 10% in the median."}, "notes": ["The parameters are for atoms at rest. Velocities are for the γ ray of 37.13 keV. The coupling is eQVzz, for the ground level's tabulated quadrupole moment Q of −543 mb (Stone, IAEA, INDC(NDS)-0833, 2021).", "The hyperfine field rests on the calculated magnetic order, leaves out its orbital and dipolar parts, and isn't given as a value. At Sb in Pd₂MnSb it was 15% too large (Phys. Rev. C 13, OSTI 7362589).", "The isomer shift is against InSb, from the density at the nucleus by a straight line that is fitted to the measured shifts of 16 sites. In our tests that line put InSb itself at +0.47 mm/s, and not at zero. How well it ranks similar crystals hasn't been tested.", "Spin–orbit coupling is left out, which can move the gradients at and beside Sb. In our tests it moved some heavy elements' by next to nothing, and Bi's in Bi₂Se₃ by over half.", "The gradients are those of the magnetic state, whose order, uneven filling of the orbitals or slight distortion can give a site a gradient or an asymmetry that the structure's symmetry forbids.", "The remaining notes are on the crystal's structure and ground state.", "r²SCAN puts the magnetic metals Cr, Fe and Co too low in energy beside many of their compounds, so one that has been made can seem unstable, most of all where that element is among its competing phases.", "r²SCAN can give a metal moments that are too large, or that the real one lacks, and can choose the wrong order."], "values": {"sites": {"Sb": {"isomer_shift_mm_per_s": -0.63, "quadrupole_coupling_mm_per_s": 7.62, "Vzz_1e21_V_per_m2": -17.4, "asymmetry": 0.39, "Vzz_axis": "along ⟨100⟩", "contact_hyperfine_field_T": null}}}, "structure": {"cell": {"a": 9.254}, "sites": [["Ba", "2a", 0, 0, 0], ["Fe", "8c", 0.25, 0.25, 0.25], ["Sb", "24g", 0, 0.1615, 0.3399]], "relaxed_in": "r²SCAN", "starting_structure": "a calculated one from the Materials Project"}, "ground_state": {"method": "r²SCAN", "program": "dft", "energy_above_hull_meV_per_atom": 49, "magnetic_order": "antiferromagnetic"}, "notes_on_the_results": {"notes": ["At Sb the calculation gives a contact hyperfine field of zero.", "By Löwdin's projections, Sb's valence shell holds 1.69 s and 3.34 p electrons, of which the p orbital along the axis of Vzz holds 1.22 electrons, and the two across it 1.06 each on average. These counts move charge from anions to cations, so they compare only between sites with like neighbours, and to about 0.03 electron. In our tests an imbalance of under 0.2 electron followed the gradient poorly. In a few test crystals an s electron was worth about −19 mm/s of shift, and a p electron +1."]}, "run_times": {"this_property": ["r²SCAN single point with electric field gradients, 2 runs (34 atoms, spin-polarised): 1.7 min (5×5×5 k-mesh) and 1.7 min (128 k-points) on 16 vCPUs (AMD EPYC).", "r²SCAN single point (34 atoms, 108 k-points, spin-polarised): 2.2 min on 16 vCPUs (AMD EPYC).", "Together these used 89 vCPU-minutes."]}}